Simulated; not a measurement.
{"formula": "Ba6BiB3S12", "space_group": "P2_1/c", "property": "relaxed structure and ground state", "method": {"name": "PBE0", "program": "dft", "in_general": "The crystal is relaxed with density functional theory in a plane-wave PAW code, using PBE0, a hybrid functional with a quarter of exact exchange, with spin. DFT starts from a learned potential's guess (PET-MAD or PET-OMat) where that lies near the starting structure, and from the starting structure too where the guess goes far. A few collinear magnetic orders are tried wherever a moment survives, and the relaxation keeps the starting symmetry unless such an order lowers it. All this is at 0 K, for perfectly ordered crystals, without zero-point energy, spin–orbit coupling, a Hubbard U or long-range dispersion forces. Here r²SCAN relaxes each crystal first and searches its magnetic orders. PBE0 then relaxes it again on a coarser k-mesh, and its energy is corrected to the usual mesh by the change that r²SCAN shows between the two. In HSE06, where we tested it, that leaves an error of about 2 meV per atom in an insulator, and up to 20 in a metal. Where both functionals give a crystal no moments and a gap of over 0.15 eV, and r²SCAN shows that the coarser mesh displaces its structure, that is corrected in the same way.", "caveats": ["Here k is in the reciprocal axes of the conventional cell. PBE0 is meant for wide gaps. In our tests, those that it put under 5 eV were 0.5 eV too wide on average, though ZnO's and AgCl's were a little too narrow.", "Spin–orbit coupling, which is left out, may narrow this gap. In our tests on 266 insulators with bismuth, pooled over methods from PBE and r²SCAN to hybrids and G₀W₀, it took 0.45 eV off the gap in the median, and up to 1.7."]}, "structure": {"cell": {"a": 12.999, "b": 21.177, "c": 8.503, "beta": 102.04}, "sites": [["Ba", "4e", 0.0125, 0.1556, 0.3597], ["Ba", "4e", 0.1086, 0.6334, 0.6646], ["Ba", "4e", 0.2617, 0.082, 0.0615], ["Ba", "4e", 0.2674, 0.0106, 0.5549], ["Ba", "4e", 0.3681, 0.6388, 0.4074], ["Ba", "4e", 0.4895, 0.6645, 0.9667], ["Bi", "4e", 0.2581, 0.2487, 0.7359], ["B", "4e", 0.0564, 0.0074, 0.7678], ["B", "4e", 0.2435, 0.7217, 0.028], ["B", "4e", 0.4722, 0.53, 0.7341], ["S", "4e", 0.0791, 0.0157, 0.2443], ["S", "4e", 0.0933, 0.0856, 0.7088], ["S", "4e", 0.1031, 0.2057, 0.0295], ["S", "4e", 0.1515, 0.7307, 0.3912], ["S", "4e", 0.1618, 0.5473, 0.3486], ["S", "4e", 0.2237, 0.6371, 0.0332], ["S", "4e", 0.2618, 0.151, 0.413], ["S", "4e", 0.339, 0.5558, 0.7338], ["S", "4e", 0.3596, 0.7447, 0.6572], ["S", "4e", 0.4007, 0.2065, 0.1027], ["S", "4e", 0.434, 0.0865, 0.8143], ["S", "4e", 0.492, 0.5507, 0.2085]], "relaxed_in": "PBE0", "starting_structure": "a measured one from the Crystallography Open Database", "before_relaxation": {"space_group": "P2_1/c", "cell": {"a": 12.946, "b": 21.17, "c": 8.421, "beta": 101.69}, "sites": [["Ba", "4e", 0.0121, 0.1581, 0.3697], ["Ba", "4e", 0.1096, 0.6322, 0.659], ["Ba", "4e", 0.2637, 0.0824, 0.0614], ["Ba", "4e", 0.2684, 0.012, 0.5496], ["Ba", "4e", 0.369, 0.6377, 0.4052], ["Ba", "4e", 0.4862, 0.6665, 0.9697], ["Bi", "4e", 0.26, 0.247, 0.738], ["B", "4e", 0.057, 0.0057, 0.7698], ["B", "4e", 0.2371, 0.7207, 0.0279], ["B", "4e", 0.472, 0.5306, 0.7349], ["S", "4e", 0.0785, 0.0187, 0.2383], ["S", "4e", 0.0923, 0.0848, 0.7096], ["S", "4e", 0.1096, 0.2049, 0.0266], ["S", "4e", 0.135, 0.7372, 0.3934], ["S", "4e", 0.1645, 0.5486, 0.3459], ["S", "4e", 0.2303, 0.6353, 0.0316], ["S", "4e", 0.2629, 0.1525, 0.4189], ["S", "4e", 0.3371, 0.5563, 0.7297], ["S", "4e", 0.3468, 0.74, 0.659], ["S", "4e", 0.4086, 0.206, 0.1158], ["S", "4e", 0.4334, 0.0874, 0.8146], ["S", "4e", 0.4934, 0.5497, 0.2036]]}}, "values": {"volume_Å3_per_atom": 26.01, "density_g_per_cm3": 4.21, "formation_energy_eV_per_atom": -1.575, "band_gap_eV": 4.21, "least_direct_gap_eV": 4.21, "magnetic_order": "none"}, "measured": ["The calculation began from the structure of COD 4342933 (Li et al., Inorganic Chemistry, 2015, doi:10.1021/acs.inorgchem.5b00189)."], "notes_on_the_results": {"notes": ["Relaxed Ba₆BiB₃S₁₂: space group P2_1/c, 88 atoms in the primitive cell, 26.01 Å³ per atom, 4.21 g/cm³", "Neighbours: Ba1 and Ba2 have 8 S at 3.12 to 3.44 Å [1 more S at 4.04 to 4.09 Å]. Ba3 and Ba6 have 9 S at 3.16 to 3.75 Å. Ba4 has 8 S at 3.18 to 3.37 Å. Ba5 has 9 S at 3.11 to 3.40 Å. Bi has 5 S (3 at 2.55 to 2.60 and 2 at 3.40 to 3.45 Å) [BiS₃ trigonal pyramid; 1 more S at 3.64 Å]. B1, B2 and B3 have 3 S at 1.80 to 1.82 Å. S1, S2, S4, S9, S11 and S12 have 1 B at 1.80 to 1.82 Å and 4 Ba at 3.11 to 3.45 Å. S3 and S7 have 1 Bi at 2.57 to 2.60 Å and 4 Ba at 3.18 to 3.43 Å. S5, S6 and S8 have 1 B at 1.81 to 1.82 Å and 5 Ba at 3.18 to 3.66 Å. S10 has 2 Bi at 2.55 and 3.40 Å and 4 Ba (3 at 3.18 to 3.35 and 1 at 3.75 Å). The shortest Ba–B distance is 3.45 Å and Ba–Bi 3.88 Å.", "DFT ends in this structure both from the starting structure and from a learned potential's guess. Those two relaxations were in r²SCAN, from whose result PBE0 went on.", "Formation energy: −1.575 eV per atom, from bcc Ba (space group Im-3m), rhombohedral Bi (space group R-3m), α-rhombohedral B (space group R-3m) and orthorhombic S₈ (space group Fddd).", "Magnetism: no moments.", "r²SCAN had relaxed the crystal to 26.04 Å³ per atom.", "Band gap (PBE0): 4.21 eV, direct, at a point near k = (0.14, 0, −0.15). Spin–orbit coupling, which is left out, may narrow this gap. In our tests on 266 insulators with bismuth, pooled over methods from PBE and r²SCAN to hybrids and G₀W₀, it took 0.45 eV off the gap in the median, and up to 1.7. On this structure r²SCAN's gap is 2.93 eV, from the zone-boundary point k = (0.5, 0, 0) to a point near k = (0.03, 0, −0.15), and its least direct gap is 2.96 eV. Here k is in the reciprocal axes of the conventional cell. PBE0 is meant for wide gaps. In our tests, those that it put under 5 eV were 0.5 eV too wide on average, though ZnO's and AgCl's were a little too narrow."]}, "run_times": {"this_calculation": ["The learned potential PET-MAD, first guess at the structure, which DFT may not use (88 atoms): 37 s on 4 vCPUs (AMD EPYC).", "r²SCAN single point, 5 runs (88 atoms): from 15 s (4 k-points) to 1.9 min (24 k-points) on 16 vCPUs, summing to 4.6 min.", "r²SCAN relaxation, 3 runs (88 atoms): from 30 s (4 k-points, 5 steps) to 3.3 min (6 k-points, 6 steps) on 16 vCPUs, summing to 4.7 min.", "PBE0 relaxation (88 atoms, 4 k-points, 7 steps): 7.0 min on 32 vCPUs (Intel Xeon).", "r²SCAN single point with band energies, 3 runs (88 atoms, 6 k-points): from 3.4 min (bands at 47 k-points) to 4.9 min (bands at 33 k-points) on 16 vCPUs, summing to 12 min.", "PBE0 single point with band energies (88 atoms, 3 k-points, bands at 3 k-points): 3.8 min on 32 vCPUs (Intel Xeon).", "Together these used 11 vCPU-hours."]}}